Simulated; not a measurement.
{"formula": "Sc5Te4", "space_group": "I4/m", "property": "magnetic ground state among collinear orders", "method": {"name": "r²SCAN+rVV10", "program": "dft", "known_error": "On metals with no moment on V to Ni or in an f shell in our tests, it told rightly whether a magnet has a net moment or is an antiferromagnet in 4 of 7, gave moments to 7 of 18 that have no magnetic order, and made weak magnets' moments several times too large. Its competing phases and elements may have used one too. Put on one zero, their energies agreed within 0.13 meV per atom in nine of ten, but about one magnetic run in fifty ended in another state."}, "notes": ["The moments are spins alone, and a site's is that within a sphere whose radius is about 0.4 of its atom's shortest bond.", "A label such as Sc1 counts that element's sites, in the structure's order.", "The values with spin–orbit coupling rest on a further run, with no atom moved and the spins started along c. All the others leave it out.", "The polarisation is averaged over about 0.1 eV.", "r²SCAN+rVV10 can give a metal moments that are too large, or that the real one lacks, and can choose the wrong order."], "caution": "Some of these results are doubtful; see the notes after them.", "values": {"magnetic_order": "ferromagnetic", "kind_of_order_is_decided_in_this_method": false, "net_moment_μB_per_formula_unit": 4.25, "magnetisation_T": 0.21, "site_moments_μB": {"Sc1": 0.63, "Sc2": 0.52}, "spin_polarisation_at_fermi_level_percent": 29, "with_spin_orbit": {"sizes_of_spin_moments_μB": {"Sc": {"from": 0.54, "to": 0.66}}, "net_spin_moment_μB_per_formula_unit": 4.49}, "without_it_on_the_same_k_points": {"sizes_of_spin_moments_μB": {"Sc": {"from": 0.54, "to": 0.66}}, "net_spin_moment_μB_per_formula_unit": 4.48}, "list_of_orders": [{"order": "parallel spins", "energy_meV_per_magnetic_atom": 0}, {"order": "spins opposed in none of the Sc1–Sc2 pairs at 3.22 Å, half of the Sc2–Sc2 pairs at 3.62 Å, none of the Sc1–Sc1 pairs at 4.07 Å, none of the Sc2–Sc2 pairs at 5.39 Å and half at 5.48 Å (0.3 to 0.6 μB on Sc)", "energy_meV_per_magnetic_atom": 8.5}, {"order": "spins opposed in all of the Sc1–Sc1 pairs at 4.07 Å (0.6 μB on only 1/5 of the Sc)", "energy_meV_per_magnetic_atom": 12.9}]}, "structure": {"cell": {"a": 10.86, "c": 4.074}, "sites": [["Sc", "2a", 0, 0, 0], ["Sc", "8h", 0.307, 0.3757, 0], ["Te", "8h", 0.0601, 0.2707, 0]], "relaxed_in": "r²SCAN+rVV10", "starting_structure": "a calculated one from the Alexandria database"}, "ground_state": {"method": "r²SCAN+rVV10", "program": "dft", "energy_above_hull_meV_per_atom": 68}, "notes_on_the_results": {"notes": ["By their coarse meshes of k-points, the list's energies can be several meV off.", "In a separate calculation of its elastic constants at 0 K, a strain lowered the structure's energy, so it came out mechanically unstable. These values are for it undistorted.", "The magnetic order is undecided, since the lowest states are too close to rank with confidence. One of them has opposed spins and no net moment, and the values are for another.", "This is the lowest state found from 11 collinear starts. The list's distances and energies, per Sc, are from rougher runs with fewer k-points, on the structure relaxed from parallel spins. With the two compared states relaxed and with the full k-points, the best other state lies 3.9 meV per Sc higher. The list leaves out further states, from +13.9 up.", "It isn't a half-metal: the minority spin has a gap of 0.45 eV, but the Fermi level lies 0.28 eV above it."]}}